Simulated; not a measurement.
{"formula": "HfIrCuIn", "space_group": "F-43m", "property": "Mössbauer parameters", "of": {"nucleus": "193Ir"}, "method": {"name": "r²SCAN", "program": "dft", "known_error": "In our tests its isomer shifts missed 7 measured ones by 0.12 mm/s on average, of a range of 2.5, but none was in an alloy."}, "notes": ["The parameters are for atoms at rest. They are calculated with harder PAW data than usual. Velocities are for the γ ray of 73 keV.", "The isomer shift is against Ir metal, from the density at the nucleus by a straight line that is fitted to the measured shifts of 7 sites. So few sites make the known error itself unsure, and five of them are complex ions, which we calculated in salts of our own choice.", "The values leave out spin–orbit coupling."], "values": {"sites": {"Ir": {"isomer_shift_mm_per_s": 0.85, "quadrupole_splitting_mm_per_s": 0}}}, "structure": {"cell": {"a": 6.438}, "sites": [["Hf", "4a", 0, 0, 0], ["Ir", "4c", 0.25, 0.25, 0.25], ["Cu", "4d", 0.75, 0.75, 0.75], ["In", "4b", 0.5, 0.5, 0.5]], "relaxed_in": "r²SCAN", "starting_structure": "a calculated one from the Open Quantum Materials Database"}, "ground_state": {"method": "r²SCAN", "program": "dft", "energy_above_hull_meV_per_atom": 72, "magnetic_order": "none"}, "notes_on_the_results": {"notes": ["By Löwdin's projections, Ir's d orbitals hold 8.13 electrons. These counts move charge from anions to cations, so they compare only between sites with like neighbours, and to about 0.03 electron."]}, "run_times": {"this_property": ["r²SCAN single point with electric field gradients, 2 runs (4 atoms, 800 eV cutoff): 57 s (18×18×18 k-mesh) and 1.9 min (25×25×25 k-mesh) on 4 vCPUs (AMD EPYC).", "r²SCAN single point (4 atoms, 15×15×15 k-mesh): 18 s on 4 vCPUs (AMD EPYC).", "Together these used 12 vCPU-minutes."]}}